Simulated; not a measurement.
{"formula": "LaAs", "space_group": "Fm-3m", "property": "Seebeck coefficient against doping and temperature", "of": {"carriers": "holes"}, "method": {"name": "Boltzmann equation at a constant relaxation time, on HSE06's bands with spin–orbit coupling, as our own script fitted them to its levels and r²SCAN's", "program": "The DFT code and BoltzTraP2 26.3.1", "known_error": "In our tests on five undoped semimetals at 300 K, it had the wrong sign in two, and missed the measured coefficients by 8 to 79 μV/K, while it gave another, Fe₂VAl, a false gap of about 1 eV. In later tests with the DFT code on ScAs and WSi₂, whose bands overlap by over 1 eV, it had the right signs, and missed their small coefficients by up to 7 μV/K. In our tests on 16 doped crystals with gaps under 1 eV in r²SCAN, it missed 66 measured coefficients by 20 μV/K in the median, and nine in ten by under 70."}, "notes": ["BoltzTraP2 interpolated the bands from 220 k-points that symmetry leaves distinct, and misses further points near the edges by about 1 meV.", "Each mass is that of one parabolic band with as many holes and the same conductivity or Seebeck coefficient. Those are of the holes alone, and count the undoped crystal's own among them.", "While one sign of carrier conducts, the coefficient depends on how the relaxation time changes with energy, and not on its length. The second set of values has scattering in proportion to the density of states, which in doped crystals missed measurements by more, nearly always falling short, and sometimes had the wrong sign. Among undoped semimetals it had the measured sign in CoSi, NbP, NbAs, TaAs and ScAs, but on r²SCAN's bands not in Fe₂VAl.", "Doping only moves the Fermi level in the static crystal's bands, which is crude at 10²¹ per cm³. Phonon drag and polarons are left out, and whether the crystal can be so doped or so heated isn't calculated."], "caution": "Some of these results are doubtful; see the notes after them.", "structure": {"cell": {"a": 6.176}, "sites": [["La", "4a", 0, 0, 0], ["As", "4b", 0.5, 0.5, 0.5]], "relaxed_in": "r²SCAN+rVV10", "starting_structure": "a measured one from the Crystallography Open Database"}, "values": {"net_doping_per_cm3": [1e+18, 1e+19, 1e+20, 1e+21], "seebeck_coefficient_microvolt_per_K": {"300 K": [-34, -27, 43, 45], "600 K": [-45, -37, 42, 80], "900 K": [-44, -38, 31, 109]}, "seebeck_coefficient_with_scattering_by_density_of_states_microvolt_per_K": {"300 K": [-30, -24, 23, -2], "600 K": [-37, -33, 6, 1], "900 K": [-41, -39, -16, 6]}, "conductivity_over_relaxation_time_1e18_per_ohm_m_s": {"300 K": [8.8, 8.5, 10, 64], "600 K": [12, 12, 12, 64], "900 K": [16, 16, 16, 63]}, "undoped_seebeck_coefficient_microvolt_per_K": {"300 K": -34, "600 K": -45, "900 K": -45}, "undoped_seebeck_coefficient_with_scattering_by_density_of_states_microvolt_per_K": {"300 K": -31, "600 K": -37, "900 K": -41}, "undoped_conductivity_over_relaxation_time_1e18_per_ohm_m_s": {"300 K": 8.9, "600 K": 12, "900 K": 16}, "undoped_carriers_of_each_sign_per_cm3": {"300 K": 3e+19, "600 K": 4.6e+19, "900 K": 7e+19}, "fermi_level_below_the_valence_band_top_eV": {"300 K": [0.07, 0.08, 0.17, 0.51], "600 K": [0.07, 0.08, 0.16, 0.5], "900 K": [0.07, 0.08, 0.15, 0.47]}, "conductivity_mass_in_electron_masses": {"300 K": [0.27, 0.28, 0.3, 0.44], "600 K": [0.3, 0.3, 0.33, 0.44], "900 K": [0.34, 0.34, 0.35, 0.45]}, "seebeck_mass_in_electron_masses": {"300 K": [0.43, 0.43, 0.46, 1.5], "600 K": [0.46, 0.47, 0.5, 1.4], "900 K": [0.56, 0.56, 0.61, 1.4]}, "highest_power_factor_over_relaxation_time_1e10_W_per_m_K2_s": {"300 K": 13, "600 K": 41, "900 K": 76}, "doping_at_that_power_factor_per_cm3": {"300 K": 1e+21, "600 K": 1e+21, "900 K": 1e+21}, "seebeck_coefficient_at_that_power_factor_microvolt_per_K": {"300 K": 45, "600 K": 80, "900 K": 109}, "overlap_of_these_bands_eV": 0.14}, "ground_state": {"method": "r²SCAN+rVV10", "program": "dft", "energy_above_hull_meV_per_atom": 0, "magnetic_order": "none"}, "notes_on_the_results": {"notes": ["The bands are r²SCAN's, corrected by a fit to HSE06's own levels at 58 k-points. Near the edges the fit misses a point that is left out of it by about 1 meV, on average.", "The bands have an overlap of 0.14 eV, against an overlap of 0.04 eV in r²SCAN with spin–orbit coupling. A narrow gap or an overlap can change much with the method, and these results with it. HSE06 places f bands only roughly, so these results would be unreliable if the narrow f bands of La lay near a band edge, which this calculation doesn't tell.", "Within 0.3 eV of their top, the valence bands have maxima at Γ (one valley, shared by 2 bands).", "If the real crystal has a gap, even HSE06 may leave it too narrow or closed, since the structure was relaxed without one, which can move the bonds that set it.", "The undoped crystal's own electrons and holes change the coefficient by 10 μV/K or more up to 10²⁰ per cm³ at 300 K, up to 10²⁰ at 600 K and up to 10²⁰ at 900 K, and the second set's often at heavier doping and lower temperature too. Those values, of which some even have their sign reversed, hang on the overlap, and on giving electrons and holes the same relaxation time.", "The undoped values hang on the overlap, and the coefficient above all on the assumption that electrons and holes have the same relaxation time.", "The highest power factor is sought among the dopings of 10¹⁷ to 10²¹ per cm³ that give the coefficient the carriers' own sign, and leave the Fermi level within 0.5 eV of the overlap. At 300, 600 and 900 K it is still rising at one of those limits. At 300 and 600 K its coefficient is under 100 μV/K in size, so the carriers' own conduction of heat would leave a poor thermoelectric.", "The remaining notes are on the crystal's structure and ground state.", "The ground state's bands, in r²SCAN+rVV10, touch or overlap only slightly, and that functional can close a real gap."]}, "run_times": {"this_property": ["r²SCAN single point, 2 runs (2 atoms): 4 s (6×6×6 k-mesh) and 9 s (15×15×15 k-mesh) on 4 vCPUs (AMD EPYC).", "r²SCAN single point with band energies, 3 runs (2 atoms, 9×9×9 k-mesh): from 5 s (bands at 3 k-points) to 8 s (bands at 133 k-points) on 4 vCPUs (AMD EPYC), summing to 19 s.", "r²SCAN+SOC single point with band energies, 8 runs (2 atoms, 1,024 k-points): from 6 s (bands at 11 k-points) to 13 s (bands at 35 k-points) on 4 vCPUs (AMD EPYC), summing to 77 s.", "Gaussian-process model of a hybrid's correction to the bands, 3 runs: 1 to 2 s each on 4 vCPUs (AMD EPYC), summing to 5 s.", "HSE06+SOC single point with band energies, 2 runs (2 atoms, 5×5×5 k-mesh, light settings): 2.6 min (bands at 20 k-points) and 3.3 min (bands at 28 k-points) on 16 vCPUs (AMD EPYC).", "BoltzTraP2, band interpolation and Boltzmann transport (2 atoms, 4 bands, 220 irreducible k-points): 24 s on 4 vCPUs (AMD EPYC).", "BoltzTraP2, band interpolation and search for valleys (2 atoms, 4 bands, 220 irreducible k-points): 24 s on 4 vCPUs (AMD EPYC).", "Together these used 1.8 vCPU-hours."]}}